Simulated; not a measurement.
{"material": "amorphous Ge₂₀Sb₂₀Si₁₄Te₄₆", "family": "selector and phase-change alloys", "design": {"base": "Te", "second": "Sb", "second_percent": 20, "third": "Si", "third_percent": 14, "fourth": "Ge", "fourth_percent": 20}, "nominal_atomic_percent": {"Ge": 20.0, "Sb": 20.0, "Si": 14.0, "Te": 46.0}, "method": "One cell of this glass, which learned potentials quenched from the melt and DFT then relaxed. One cell's values scatter about the glass's. The melts were cooled under a load, which was chosen to bring six trial glasses near their measured densities. So fast a quench leaves more disorder than a real glass has, and the composition may really crystallise or unmix. VASP then calculated the cells in r²SCAN+rVV10 at one k-point, without spin. A cell counts as relaxed if no force is over 0.15 eV/Å. A learned potential proposes how the ions follow a strain or a field, and directions in which it slides are pinned. That can leave one cell's modulus a fifth too high. The moduli are Voigt's averages, an upper bound. Neighbours are counted within 0.4 Å of the sum of their covalent radii but not across four-membered rings, and their means are over the atoms. The mean bond length averages each kind of bond's median. The formation energy is from the elements' crystals and molecules, whose runs had their own cutoff and k-meshes, with no correction. The electrons' responses are plain r²SCAN's. The spectrum is of independent electrons on a finer mesh, with the empty bands raised by HSE06's shift. Tauc's line is fitted where α is 100,000 to 400,000 per cm. The index is at 1550 nm, from that spectrum alone. The index leaves out the defects' absorption, below the Tauc gap or under 0.25 eV in r²SCAN. A nearly gapless cell's index can be a fifth from the others'.", "check_against_measurements": {"summary": "Against measurements on chalcogenide films and glasses, this method's mean error, and its root-mean-square error in a change, were: density 3% low and 4% (32 cases, and 1 with no value); Young's modulus 14% low and 20% (32 cases); index 7% high and 11% (18 cases); dielectric constant κ 4% high and 24% (8 cases, and 2 with no value); Tauc gap 22% low and 29% (27 cases). Over amorphous materials of all sorts, they were 1% high and 2% for 50 bond lengths, and 1% high and 13% for 53 coordination numbers. Between like materials the Tauc gap did no better than predicting no change. There were too few cases to judge dielectric constant κ. No formation energy or thermal conductivity was compared.", "properties": {"density": {"bar": "met", "least_change_taken_as_resolved": "10%"}, "Young's modulus": {"bar": "missed, with an error in a change of 20%, against a bar of 13% and 44% for predicting no change", "least_change_taken_as_resolved": "22%"}, "refractive index": {"bar": "missed, with an error in a change of 11%, against a bar of 3.5% and 22% for predicting no change", "least_change_taken_as_resolved": "13%"}, "mean bond length": {"bar": "missed, with an error in a change of 2.7% among films, against a bar of 2% and 22% for predicting no change", "least_change_taken_as_resolved": "4%"}, "mean coordination number": {"bar": "missed, with an error in a change of 13% (15% among films), against a bar of 10% and 69% for predicting no change", "least_change_taken_as_resolved": "17%"}}, "failed": {"Tauc gap, between like materials": "an error in a change of 29%, against a bar of 9% and 24% for predicting no change"}}, "atoms_in_the_cell": {"Ge": 20, "Sb": 20, "Si": 14, "Te": 46}, "density_g_per_cm3": 5.17, "youngs_modulus_gpa": 25.363, "mean_coordination": 2.92, "mean_bond_length_angstrom": 2.648, "formation_energy_ev_per_atom": 0.062, "refractive_index": 4.135, "tauc_gap_ev": 0.688, "bulk_modulus_gpa": 19.144, "shear_modulus_gpa": 9.914, "electronic_dielectric_constant": 14.012, "hse06_gap_between_levels_at_gamma_ev": 0.899, "failures": [], "structure_from_the_learned_potential": {"cubic_cell_side_angstrom": 14.769, "positions_angstrom": {"Ge": [[3.887, 12.337, 12.818], [3.29, 1.691, 4.145], [5.63, 9.077, 13.868], [6.014, 0.861, 10.652], [5.937, 8.72, 1.542], [6.869, 5.646, 5.698], [9.605, 12.243, 8.335], [0.915, 1.235, 4.666], [2.784, 6.925, 2.487], [11.431, 2.782, 14.172], [6.064, 11.125, 12.565], [2.032, 7.218, 0.162], [6.788, 0.098, 12.897], [2.182, 12.807, 11.066], [3.236, 1.466, 12.076], [11.055, 9.681, 10.405], [10.639, 12.73, 3.566], [9.15, 11.18, 10.471], [7.703, 1.955, 3.832], [1.423, 6.033, 11.291]], "Sb": [[4.066, 5.291, 5.607], [8.387, 5.513, 1.435], [0.743, 1.813, 12.981], [9.541, 10.524, 0.148], [13.192, 11.187, 9.566], [1.305, 13.449, 3.809], [11.524, 14.036, 8.549], [8.612, 11.146, 4.55], [11.645, 8.768, 3.734], [6.763, 7.722, 10.048], [10.025, 0.376, 10.754], [14.251, 7.445, 3.227], [14.579, 14.496, 11.144], [0.211, 9.207, 10.783], [0.852, 14.382, 0.182], [12.378, 1.537, 11.876], [10.051, 12.665, 12.476], [10.661, 6.468, 12.902], [4.411, 4.64, 8.442], [3.078, 8.833, 13.129]], "Si": [[12.249, 10.348, 5.761], [7.62, 12.716, 13.396], [6.87, 10.369, 10.442], [2.956, 8.882, 3.899], [1.715, 4.861, 3.124], [8.07, 1.688, 14.206], [12.408, 2.327, 6.645], [10.1, 10.599, 6.657], [14.166, 2.385, 3.159], [13.878, 9.834, 7.407], [9.591, 8.343, 7.058], [1.159, 10.339, 6.304], [13.22, 3.576, 10.469], [7.496, 13.201, 7.786]], "Te": [[5.164, 3.181, 11.628], [3.839, 7.054, 9.833], [5.107, 2.617, 5.731], [2.994, 8.542, 6.4], [2.433, 10.592, 9.612], [8.459, 8.413, 2.152], [4.878, 10.358, 3.264], [12.821, 12.733, 5.109], [6.657, 2.502, 1.325], [3.563, 0.01, 9.835], [1.157, 4.654, 5.539], [11.786, 11.484, 1.519], [13.266, 5.364, 12.256], [11.742, 4.014, 8.45], [3.962, 14.164, 3.172], [9.978, 7.466, 9.442], [5.23, 6.254, 1.983], [2.459, 5.019, 13.572], [7.246, 4.625, 8.172], [11.143, 6.046, 0.885], [7.607, 12.442, 1.141], [13.353, 0.54, 1.653], [7.159, 13.455, 5.321], [2.015, 12.676, 6.471], [10.144, 0.432, 0.163], [14.575, 1.098, 7.055], [13.812, 12.91, 13.328], [14.243, 7.608, 8.566], [12.452, 3.651, 4.505], [3.166, 3.115, 2.007], [0.691, 10.102, 3.693], [7.384, 0.902, 8.444], [8.875, 4.53, 4.13], [7.213, 8.247, 6.309], [10.26, 0.672, 3.216], [14.439, 4.446, 1.66], [0.952, 3.625, 9.927], [10.327, 0.88, 6.339], [9.083, 3.512, 12.8], [14.319, 8.039, 0.467], [5.703, 11.579, 8.532], [11.874, 9.085, 12.816], [7.17, 7.227, 12.85], [4.406, 14.691, 14.02], [2.618, 11.108, 14.702], [11.317, 6.935, 5.904]]}}, "structure_relaxed_by_dft": {"cubic_cell_side_angstrom": 14.828, "positions_angstrom": {"Ge": [[3.783, 12.493, 12.868], [3.376, 1.697, 3.937], [5.587, 9.221, 13.869], [6.058, 0.957, 10.647], [6.032, 8.766, 1.452], [7.081, 5.535, 6.057], [9.642, 12.26, 8.332], [0.961, 1.715, 4.71], [2.913, 6.938, 2.446], [11.102, 3.05, 0.248], [5.986, 11.278, 12.565], [1.967, 7.427, 0.242], [6.845, 0.129, 12.879], [1.834, 12.831, 11.206], [3.295, 1.542, 12.171], [11.082, 9.76, 10.44], [10.685, 12.682, 3.578], [9.142, 11.221, 10.481], [7.662, 1.901, 4.126], [1.744, 6.179, 10.938]], "Sb": [[4.46, 5.34, 5.615], [8.885, 4.545, 1.265], [0.811, 2.017, 13.068], [9.402, 10.448, 0.23], [13.245, 11.327, 9.721], [1.305, 13.658, 4.094], [11.828, 13.682, 8.64], [8.657, 11.153, 4.536], [11.671, 8.828, 3.809], [6.881, 7.867, 10.085], [10.287, 0.166, 10.755], [14.286, 7.701, 3.397], [14.668, 0.335, 10.945], [0.454, 8.691, 10.976], [0.968, 14.576, 0.126], [12.339, 1.61, 12.131], [10.094, 12.675, 12.481], [10.803, 6.568, 12.858], [4.445, 4.695, 8.518], [2.948, 9.163, 13.38]], "Si": [[12.275, 10.39, 5.85], [7.633, 12.779, 13.422], [6.83, 10.5, 10.456], [2.981, 8.901, 3.913], [1.801, 4.851, 3.004], [8.101, 1.521, 14.398], [12.143, 2.286, 6.443], [10.098, 10.593, 6.68], [14.177, 2.431, 3.032], [13.904, 9.98, 7.528], [9.683, 8.332, 7.122], [1.135, 10.485, 6.42], [13.003, 3.469, 10.38], [7.553, 13.284, 7.798]], "Te": [[5.229, 3.278, 11.678], [3.997, 7.263, 9.671], [5.187, 2.591, 5.636], [2.929, 8.649, 6.433], [2.274, 10.506, 9.733], [8.539, 8.351, 1.927], [5.054, 10.211, 3.418], [12.821, 12.752, 5.144], [6.635, 2.265, 1.46], [3.652, 0.035, 10.021], [1.335, 4.444, 5.442], [11.756, 11.479, 1.496], [13.293, 5.497, 11.906], [11.476, 3.883, 8.341], [3.917, 14.109, 3.204], [10.088, 7.487, 9.508], [5.339, 6.265, 1.826], [2.318, 5.409, 13.459], [7.284, 4.549, 8.514], [11.321, 6.107, 0.73], [7.513, 12.455, 1.107], [13.463, 0.435, 1.652], [7.162, 13.426, 5.308], [1.895, 12.857, 6.761], [10.189, 0.318, 0.215], [14.286, 1.016, 6.796], [14.388, 12.931, 13.119], [14.088, 7.683, 8.531], [12.301, 3.59, 4.26], [3.227, 3.148, 1.782], [0.781, 10.325, 3.741], [7.484, 0.937, 8.451], [8.854, 4.405, 4.47], [7.308, 8.123, 6.346], [10.239, 0.492, 3.259], [14.531, 4.528, 1.598], [0.597, 3.201, 9.771], [10.145, 0.735, 6.18], [9.02, 3.617, 13.245], [14.356, 8.349, 0.659], [5.722, 11.664, 8.465], [11.909, 9.161, 12.868], [7.162, 7.371, 12.867], [4.497, 14.806, 14.07], [2.965, 11.38, 0.265], [11.372, 6.904, 5.916]]}}, "run_times": ["melt and quench on a learned NEP in LAMMPS, and an anneal on PET-MAD-S 1.6, 6 runs (100 atoms): 639 to 701 s each on 4 vCPUs (Intel Xeon).", "r²SCAN+rVV10 relaxation in VASP, 6 runs (100 atoms): 648 to 1,335 s each on 16 vCPUs (AMD EPYC, Intel Xeon).", "r²SCAN response to a field in VASP, with no result, 2 runs: 56 to 175 s each on 16 vCPUs (AMD EPYC, Intel Xeon).", "r²SCAN+rVV10 elastic constants in VASP, 6 runs (100 atoms): 743 to 1,205 s each on 16 vCPUs (AMD EPYC, Intel Xeon).", "HSE06 levels in VASP, 4 runs (100 atoms): 164 to 199 s each on 16 vCPUs (AMD EPYC, Intel Xeon).", "r²SCAN optical spectrum in VASP, 4 runs (100 atoms): 378 to 687 s each on 16 vCPUs (AMD EPYC, Intel Xeon).", "r²SCAN response to a field in VASP, 2 runs (100 atoms): 1,550 to 2,599 s each on 16 vCPUs (Intel Xeon).", "r²SCAN+rVV10 force constants in VASP (100 atoms): 1,156 s on 16 vCPUs (AMD EPYC)."]}